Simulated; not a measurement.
{"formula": "La3AuN", "space_group": "Cmcm", "property": "optical response and colour of a metal", "method": {"name": "r²SCAN+rVV10", "program": "dft", "known_error": "In our tests on 21 metals, its reflectance near 633 nm missed the measured one by 4 percentage points in the median, but by 19 to 28 in copper, TiN and AuAl₂, and in an earlier test by 38 in VN."}, "notes": ["The spectrum is that of independent particles, without local fields or spin–orbit coupling. The free electrons' damping isn't calculated, but taken as 0.1 eV. The transitions between bands are smeared by 0.1 eV, and their lifetimes, which would smooth peaks and dips, are left out.", "A reflectance is a flat surface's at normal incidence, and the colour is that of its mirror reflection in daylight. They and ε are means over polarisations. The film is free-standing and has that mean ε, and the sunlight is AM1.5G. The sphere is far smaller than the wavelength, and a value for a range is a mean over photon energy.", "r²SCAN+rVV10 puts the filled d bands of Au too high, so any transitions from them begin too low, in a true metal by some tenths of an eV. r²SCAN+rVV10 misplaces the f levels of La, so the transitions from or to them are unreliable.", "The lowest plasmon is taken as the first energy at which ε₁ rises through zero with an ε₂ under 2, or under 5 if that zero is sharp. The strongest peak of energy loss can lie far higher. Over 8 eV ε₁ often grazes zero, so the plasmon can be many eV wide, and another zero could have counted. Its energy hasn't been tested against measurement."], "caution": "The crystal's structure or ground state is in some doubt; see the notes after the results.", "structure": {"cell": {"a": 5.216, "b": 13.095, "c": 7.475}, "sites": [["La", "4c", 0, 0.0397, 0.25], ["La", "8f", 0, 0.3672, 0.0229], ["Au", "4c", 0, 0.8085, 0.25], ["N", "4c", 0, 0.5184, 0.25]], "relaxed_in": "r²SCAN+rVV10", "starting_structure": "a calculated one from the Alexandria database"}, "values": {"unscreened_plasma_energy_of_free_electrons_eV": 3.4, "least_unscreened_plasma_energy_over_polarisations_eV": 2.66, "polarisation_of_plasmon_and_onset": "along c", "lowest_plasmon_eV": 11.62, "interband_onset_eV": null, "reflectance_percent": {"450 nm": 37, "550 nm": 49, "633 nm": 52, "650 nm": 52}, "permittivity_at_633_nm": {"ε1": -3.1, "ε2": 12}, "interband_ε2": {"0.5 eV": 54, "0.75 eV": 41, "1 eV": 32, "1.25 eV": 21, "1.5 eV": 15, "2 eV": 11, "3 eV": 6.0, "5 eV": 7.2}, "plasmonic_quality_−ε1/ε2_at_633_nm": 0.27, "colour_CIELAB": {"L*": 75, "a*": -2, "b*": 12, "C*": 12}, "sunlight_absorbed_by_an_opaque_piece_percent": 44, "daylight_through_a_10_nm_film_percent": 40, "width_of_hyperbolic_range_eV": 0.0, "absorption_of_a_small_sphere_in_water_um2_per_um3": {"400 to 700 nm": 28, "700 to 1350 nm": 7.5}, "mean_interband_ε2_from_800_to_2500_nm": 31}, "ground_state": {"method": "r²SCAN+rVV10", "program": "dft", "energy_above_hull_meV_per_atom": 58, "magnetic_order": "none"}, "notes_on_the_results": {"notes": ["The free electrons' plasma energy is 3.40 eV (3.7 along a, 2.7 along b and 3.7 along c). The plasmon is given for light polarised along c, where the crystal conducts best. That polarisation's ε₁ first rises through zero at 2.73 eV, but with an ε₂ of 5.2 that is too damped to count as a plasmon. The lowest zero that is sharp, or has little loss, is the plasmon at 11.62 eV.", "Up to 8 eV, the mean ε₂ of the transitions between bands has a local peak of 7.7 at 5.2 eV. For light polarised along c, the ε₂ of the transitions between bands is already over 1 at 0.3 eV, the lowest energy that is looked at, so no onset is given. A clear window, in which it stays under 1 just above the plasmon, is looked for only where the plasmon lies under 5 eV.", "At 633 nm, by axis, ε is −1.9 + 14i along a, −1.6 + 11i along b and −5.9 + 10i along c. Depending on the polarisation, it reflects 51% along a, 47% along b and 58% along c, a contrast of 11 points.", "The absorption of a small sphere of it in water has no strong, clear peak between 0.5 and 5 eV. The sphere's plasmon needs ε₁ near −3.5 and a small ε₂.", "From 6.21 eV to 7.39 eV, ε₁ is negative for one polarisation and positive for another, and that is the widest of several such stretches. But to count as hyperbolic it has to be larger in size than ε₂ in both, and no such range is 0.05 eV wide. Within that stretch it comes nearest at 7.16 eV, where ε is 0.71 + 4.9i along a, −0.24 + 4.8i along b and −1.9 + 5.8i along c.", "The remaining notes are on the crystal's structure and ground state.", "The crystal lies 58 meV per atom above another structure of this formula, one from OQMD in space group Pnma."]}, "run_times": {"this_property": ["r²SCAN+rVV10 single point with independent-particle optics (10 atoms, 240 k-points, 60-point k-mesh for the optics, 203 bands, k·p interpolation between the k-points): 3.9 min on 4 vCPUs (Intel Xeon)."]}}